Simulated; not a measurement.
{"formula": "C5HF4N", "space_group": "Pnma", "property": "lattice thermal conductivity", "of": {"temperature_K": 300}, "method": {"name": "the phonons' Boltzmann equation with three-phonon, four-phonon and isotope scattering, and wave-like tunnelling between branches, on forces from r²SCAN+rVV10", "program": "The DFT code, phono3py 4.13 and FourPhonon 1.3, with our own scripts for the force constants", "known_error": "In our tests near 300 K, some in PBEsol, crystals that were too anharmonic for this method or had imaginary modes came out at 0.3 to 4 times the measured value."}, "notes": ["An element's sites are numbered in the order in which the structure lists them.", "Wavevectors q are in the reciprocal axes of the conventional cell.", "The remaining notes are on the crystal's structure and ground state.", "In a crystal of molecules, the gap in r²SCAN+rVV10 was typically 35 to 45% narrower than by G₀W₀ in our tests."], "caution": "Some of these results are doubtful; see the notes after them.", "values": {"conductivity_W_per_m_K": null}, "structure": {"cell": {"a": 6.477, "b": 7.571, "c": 9.935}, "sites": [["C", "4c", 0.2082, 0.25, 0.0119], ["C", "8d", 0.1048, 0.602, 0.3389], ["C", "8d", 0.2286, 0.5943, 0.4525], ["H", "4c", 0.1115, 0.25, 0.1005], ["N", "4c", 0.4563, 0.25, 0.7842], ["F", "8d", 0.0396, 0.0481, 0.2821], ["F", "8d", 0.215, 0.562, 1.0031]], "relaxed_in": "r²SCAN+rVV10", "starting_structure": "a measured one from the Crystallography Open Database"}, "ground_state": {"method": "r²SCAN+rVV10", "program": "dft", "energy_above_hull_meV_per_atom": 287, "magnetic_order": "none"}, "notes_on_the_results": {"notes": ["The conductivity isn't settled, since the calculation gives its phonons a mean width of 14.1% of their frequencies, which is too wide for the method, whose limit is 8%. That width may be the method's error, since the crystal has stiff bonds, with phonons up to 3242 cm⁻¹, and where such bonds swing, as in a molecular ion, this method can overstate four-phonon scattering. Without four-phonon scattering, whose calculated rates are unsure once they are so high, the mean width would be 3.6%. The fitted force constants give no imaginary phonon.", "Much of the heat would pass by tunnelling between modes, which this method overestimates in a crystal of weakly bound layers, chains or molecules. The solution itself came to 0.85 W/(m K), as a mean over directions. That and the figures below may be far off, and count as no values. In our tests, crystals that were too anharmonic mostly came out at 0.4 to 0.9 times their measured conductivities, but CuI at 4 times. The force constants were fitted to the forces in 36 randomly displaced supercells, with Born charges found by perturbation theory with r²SCAN.", "By direction, the solution came to 0.71 W/(m K) along a, 0.76 along b and 1.09 along c. The lowest isn't settled, since much of it is tunnelling between modes, which this method overestimates across weakly bound layers or chains. The middle principal value, 0.76, may be too high, since 79% of it is tunnelling between modes, which this method overestimates across weakly bound chains or molecules.", "The heat capacity is 1.92 MJ/(m³ K). In displacements as large as classical thermal motion's, the cubic forces are 12% of the harmonic ones. The strongest bonds set that figure, which says little of a loosely held atom. Over all the modes, most of which carry little heat, the phonons' widths are on average 14.1% of their frequencies, and would be 3.6% without four-phonon scattering. Four-phonon collisions make 38% of the scattering of those that carry the heat.", "Half of the heat is carried by phonons below 31 cm⁻¹, and nine tenths below 114, in a spectrum that reaches 3242 and whose widest gap runs from 1659 to 3241. Half is carried by free paths of over 2.4 nm, in modes that hold 1.0% of the heat capacity. Half is carried by phonons that are faster than 1.6 km/s, and half by those that live longer than 1.5 ps. These medians follow whichever modes still carry the heat, so more scattering can raise them.", "By frequency, in steps of 50 cm⁻¹ from zero, the shares of the heat are 74, 14, 3, 0, 2, 0, 1 and 1%, with 4% above 400. By branch, counted from the lowest at each wavevector, the first 6 carry 22, 27, 14, 6, 3 and 3%, and the other 126 together 26%.", "These are the 8 modes with the largest shares of the heat on this mesh of 105 wavevectors, each with its number of equivalent wavevectors, its frequency, speed and lifetime, and their joint share: branch 3 at q = (1/7, 0, 0), ×2, 23 cm⁻¹, 3.1 km/s, 7.1 ps, 9.7%; branch 2 at q = (1/7, 0, 1/3), ×4, 20 cm⁻¹, 1.8 km/s, 2.9 ps, 3.7%; branch 1 at q = (1/7, 1/5, 1/3), ×8, 22 cm⁻¹, 1.6 km/s, 2.1 ps, 3.4%; branch 2 at q = (1/7, 0, 0), ×2, 15 cm⁻¹, 2.1 km/s, 5.0 ps, 3.2%; branch 2 at q = (1/7, 1/5, 0), ×4, 22 cm⁻¹, 2.0 km/s, 2.5 ps, 3.0%; branch 2 at q = (1/7, 1/5, 1/3), ×8, 31 cm⁻¹, 1.6 km/s, 1.6 ps, 2.9%; branch 4 at q = (0, 0, 1/3), ×2, 33 cm⁻¹, 2.6 km/s, 1.5 ps, 2.8%; branch 1 at q = (1/7, 1/5, 0), ×4, 19 cm⁻¹, 1.8 km/s, 2.4 ps, 2.4%. The modes nearest Γ also stand for the longer waves that the mesh misses, so their shares, and those of the lowest frequencies, depend on the mesh. The four-phonon rates are sampled at random, so the lifetime and share of a mode that is scattered mostly that way can be far off.", "It would be 22% higher without four-phonon scattering, the same with one isotope of each element, and the same by relaxation times, which treat every collision as resisting the flow. Tunnelling between modes gives 83% of it, or 0.70 W/(m K), which is left out of the shares of the heat above. Our own correction for the longest sound waves, which phono3py's mesh samples poorly, gives 3% of the conductivity. In grains of 100 nm, whose walls scatter every phonon, it is 0.84 W/(m K), or 99% as much. That includes 0.70 W/(m K) of tunnelling, which was calculated again with the walls' scattering added to the modes' widths. Of the heat in those grains, tunnelling aside, half is carried below 32 cm⁻¹ and nine tenths below 117, and the lowest three branches carry 61%. Tunnelling isn't calculated again for the mean values without four-phonon scattering and with one isotope of each element, but is held at 0.70 W/(m K).", "By the fitted force constants, the lowest optical mode at Γ is 37 cm⁻¹, with 72% of its kinetic energy on F (49% on F1 and 22% on F2), 18% on C (13% on C2) and 10% on N; and the lowest mode of the waves that double the cell, at q = (1/2, 0, 0), is 22 cm⁻¹, with 59% of its kinetic energy on F (40% on F2 and 19% on F1) and 36% on C (16% on C3). Under 40 cm⁻¹ the fit can be off by tens of cm⁻¹, and can hide a weak instability. A mode can be low because its atoms are heavy, so these shares needn't show which atom is held most loosely.", "At 300 K its phonons are strongly damped. Heat then also shifts their frequencies, which is left out, and can change the value by a third or more. The widths and the four-phonon share may be too high, and the conductivity too low, since the crystal has stiff bonds, with phonons up to 3242 cm⁻¹, and where such bonds swing, as in a molecular ion, this method can overstate four-phonon scattering. Hydrogen's zero-point motion is large, and its effect on the force constants is left out. In our test, r²SCAN gave LiH 1.5 times its measured conductivity, and NaH 3 times a pressed pellet's.", "In its harmonic spectrum, by frozen waves, a mode at Γ or on the zone's boundary is too soft, beside the calculation's noise, to be sure of its frequency or that it's real.", "The remaining notes are on the crystal's structure and ground state.", "Its volume ends 7% smaller than in the measured structure from which it began. The calculation leaves out thermal and zero-point expansion."]}, "run_times": {"this_property": ["Drawing of randomly displaced supercells: 3 s on 4 vCPUs (AMD EPYC).", "r²SCAN+rVV10 single point, 40 runs: from 9 s (132 atoms, 2 k-points) to 57 s (220 atoms, 6 k-points) on 16 vCPUs (Intel Xeon), summing to 15 min.", "r²SCAN DFPT permittivity and Born charges with their ground state (44 atoms, 24 k-points, further k-points of its own for the field's response): 37 s on 16 vCPUs (Intel Xeon).", "phono3py and FourPhonon, phonon Boltzmann transport with three-phonon scattering and randomly sampled four-phonon processes, after a fit of force constants to given forces (44 atoms, 105 three-phonon q-points): 6.4 min on 16 vCPUs (AMD EPYC).", "Together these used 5.8 vCPU-hours."]}}